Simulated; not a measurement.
{"formula": "La2AuAl7", "space_group": "P4mm", "property": "electric field gradients and quadrupole couplings", "method": {"name": "r²SCAN", "program": "dft", "known_error": "These runs use's own PAW data, which differ from the ground state's."}, "notes": ["The gradients are for atoms at rest. Vzz is the tensor's principal value of largest size. A coupling is the size of eQVzz/h, for the isotope's tabulated quadrupole moment Q (Stone, IAEA, INDC(NDS)-0833, 2021). A site's number counts its element's sites in the structure's order.", "Spin–orbit coupling is left out, which can move the gradients at and beside Au. In our tests it moved some heavy elements' by next to nothing, and Bi's in Bi₂Se₃ by over half."], "caution": "Some of these results are doubtful; see the notes after them.", "structure": {"cell": {"a": 4.366, "c": 11.027}, "sites": [["La", "1a", 0, 0, 0], ["La", "1b", 0.5, 0.5, 0.4948], ["Au", "1a", 0, 0, 0.6231], ["Al", "1a", 0, 0, 0.396], ["Al", "1b", 0.5, 0.5, 0.1187], ["Al", "1b", 0.5, 0.5, 0.8874], ["Al", "2c", 0.5, 0, 0.2543], ["Al", "2c", 0.5, 0, 0.7467]], "relaxed_in": "r²SCAN", "starting_structure": "a guess, made by putting other elements into another crystal's structure, and relaxing or resizing it with learned potentials"}, "values": {"sites": {"La1": {"Vzz_1e21_V_per_m2": 4.69, "asymmetry": 0.0, "isotope": "139La", "quadrupole_coupling_size_MHz": 23.4, "highest_NQR_line_MHz": 5.01}, "La2": {"Vzz_1e21_V_per_m2": 6.82, "asymmetry": 0.0, "isotope": "139La", "quadrupole_coupling_size_MHz": 34.0, "highest_NQR_line_MHz": 7.28}, "Au": {"Vzz_1e21_V_per_m2": 1.17, "asymmetry": 0.0, "Vzz_axis": "along c (towards a neighbouring Al)", "isotope": "197Au", "quadrupole_coupling_size_MHz": 15.5, "highest_NQR_line_MHz": 7.73}, "Al1": {"Vzz_1e21_V_per_m2": -0.48, "asymmetry": 0.0, "isotope": "27Al", "quadrupole_coupling_size_MHz": 1.7, "highest_NQR_line_MHz": 0.509}, "Al2": {"Vzz_1e21_V_per_m2": -0.28, "asymmetry": 0.0, "isotope": "27Al", "quadrupole_coupling_size_MHz": 1.01, "highest_NQR_line_MHz": 0.303}, "Al3": {"Vzz_1e21_V_per_m2": -0.34, "asymmetry": 0.0, "isotope": "27Al", "quadrupole_coupling_size_MHz": 1.19, "highest_NQR_line_MHz": 0.356}, "Al4": {"Vzz_1e21_V_per_m2": -2.17, "asymmetry": 0.1, "isotope": "27Al", "quadrupole_coupling_size_MHz": 7.68, "highest_NQR_line_MHz": 2.3}, "Al5": {"Vzz_1e21_V_per_m2": 1.76, "asymmetry": 0.67, "isotope": "27Al", "quadrupole_coupling_size_MHz": 6.24, "highest_NQR_line_MHz": 1.74}}}, "ground_state": {"method": "r²SCAN", "program": "dft", "energy_above_hull_meV_per_atom": 0, "magnetic_order": "none"}, "notes_on_the_results": {"notes": ["At Au, a coarser mesh of k-points changes the gradient by 15%.", "By Löwdin's projections in the DFT code, Au's d orbitals hold 9.53 electrons, and dxy + dx²−y² − (dxz + dyz)/2 − dz² is −0.01, with z along the axis of Vzz. These counts move charge from anions to cations, so they compare only between sites with like neighbours, and to about 0.03 electron. A positive imbalance makes Vzz more positive, but uneven p orbitals, which aren't counted, often outweigh it.", "The gradient at Au is less sure than the known error says. Those of linear gold(I) were 11 to 38% too small, and those of square-planar gold(III) up to 1.9 mm/s off, most of all where the measured one is near zero.", "At La1, La2, Al1, Al2, Al3, Al4 and Al5, a coarser mesh of k-points may change the gradient by up to a quarter, or by 0.04 × 10²¹ V/m² where it is small."]}, "run_times": {"this_property": ["r²SCAN single point with electric field gradients (10 atoms, 1,960 k-points): 58 s on 4 vCPUs (Intel Xeon).", "r²SCAN single point with electric field gradients on a coarser k-mesh as a check (10 atoms, 968 k-points): 46 s on 4 vCPUs (Intel Xeon).", "r²SCAN single point (10 atoms, 384 k-points): 20 s on 4 vCPUs (AMD EPYC).", "Together these used 8.3 vCPU-minutes."]}}